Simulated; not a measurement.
{"formula": "Sr3Sc(BO3)3", "space_group": "R-3", "property": "Seebeck coefficient against doping and temperature", "of": {"carriers": "holes"}, "method": {"name": "Boltzmann equation at a constant relaxation time, on HSE06's bands with spin–orbit coupling, as our own script fitted them to its levels and r²SCAN's", "program": "The DFT code and BoltzTraP2 26.3.1", "known_error": "In our only tests with gaps over 1 eV in r²SCAN, on three oxides and TiCoSb, whose gaps reach 2.2 eV, it fell short of all 14 measured coefficients, typically by a third."}, "notes": ["BoltzTraP2 interpolated the bands from 49 k-points that symmetry leaves distinct, and misses further points near the edges by about 3 meV.", "Each mass is that of one parabolic band with as many holes and the same conductivity or Seebeck coefficient.", "The values without an axis are for grains of all orientations side by side.", "While one sign of carrier conducts, the coefficient depends on how the relaxation time changes with energy, and not on its length. The second set of values has scattering in proportion to the density of states, which in doped crystals missed measurements by more, nearly always falling short, and sometimes had the wrong sign.", "Doping only moves the Fermi level in the static crystal's bands, which is crude at 10²¹ per cm³. Phonon drag and polarons are left out, and whether the crystal can be so doped or so heated isn't calculated.", "The remaining notes are on the crystal's structure and ground state.", "The gap in r²SCAN is typically 20 to 30% too narrow, by our tests."], "caution": "Some of these results are doubtful; see the notes after them.", "values": {"net_doping_per_cm3": [1e+18, 1e+19, 1e+20, 1e+21], "seebeck_coefficient_microvolt_per_K": {"300 K": [772, 574, 375, 173], "600 K": [810, 612, 413, 212], "900 K": [837, 639, 440, 240]}, "seebeck_coefficient_with_scattering_by_density_of_states_microvolt_per_K": {"300 K": [773, 575, 376, 176], "600 K": [807, 608, 410, 208], "900 K": [834, 636, 437, 238]}, "seebeck_coefficient_by_axis_microvolt_per_K": {"a": {"300 K": [778, 579, 381, 180], "600 K": [816, 618, 419, 218], "900 K": [841, 642, 444, 244]}, "c": {"300 K": [765, 567, 368, 164], "600 K": [801, 603, 404, 203], "900 K": [831, 633, 434, 235]}}, "conductivity_over_relaxation_time_1e18_per_ohm_m_s": {"300 K": [0.0032, 0.032, 0.31, 2.9], "600 K": [0.0021, 0.021, 0.21, 1.9], "900 K": [0.0015, 0.015, 0.15, 1.4]}, "conductivity_over_relaxation_time_by_axis_1e18_per_ohm_m_s": {"a": {"300 K": [0.0026, 0.026, 0.26, 2.4], "600 K": [0.0018, 0.018, 0.18, 1.7], "900 K": [0.0013, 0.013, 0.13, 1.2]}, "c": {"300 K": [0.0043, 0.043, 0.42, 3.9], "600 K": [0.0026, 0.026, 0.26, 2.4], "900 K": [0.0018, 0.018, 0.18, 1.6]}}, "fermi_level_below_the_valence_band_top_eV": {"300 K": [-0.19, -0.13, -0.07, 0.0], "600 K": [-0.42, -0.3, -0.18, -0.05], "900 K": [-0.66, -0.48, -0.3, -0.12]}, "conductivity_mass_in_electron_masses": {"300 K": [8.9, 8.9, 9.0, 9.7], "600 K": [14, 14, 14, 15], "900 K": [19, 19, 19, 20]}, "seebeck_mass_in_electron_masses": {"300 K": [8.7, 8.7, 8.6, 7.5], "600 K": [5.8, 5.8, 5.8, 5.3], "900 K": [4.8, 4.8, 4.7, 4.5]}, "highest_power_factor_over_relaxation_time_1e10_W_per_m_K2_s": {"300 K": 8.8, "600 K": 8.6, "900 K": 7.9}, "doping_at_that_power_factor_per_cm3": {"300 K": 8e+20, "600 K": 1e+21, "900 K": 1e+21}, "seebeck_coefficient_at_that_power_factor_microvolt_per_K": {"300 K": 194, "600 K": 212, "900 K": 240}, "gap_of_these_bands_eV": 6.67}, "structure": {"cell": {"a": 12.119, "c": 9.193}, "sites": [["Sr", "18f", 0.0404, 0.4709, 0.3088], ["Sc", "3a", 0, 0, 0], ["Sc", "3b", 0, 0, 0.5], ["B", "18f", 0.0569, 0.1931, 0.2333], ["O", "18f", 0.006, 0.2646, 0.1857], ["O", "18f", 0.0338, 0.8788, 0.1394], ["O", "18f", 0.0526, 0.1645, 0.3799]], "relaxed_in": "r²SCAN", "starting_structure": "a measured one from the Crystallography Open Database"}, "ground_state": {"method": "r²SCAN", "program": "dft", "energy_above_hull_meV_per_atom": 0, "magnetic_order": "none"}, "notes_on_the_results": {"notes": ["The holes are so heavy that they may hop rather than move in bands, which the calculation assumes.", "The bands are r²SCAN's, corrected by a fit to HSE06's own levels at 48 k-points. Near the edges the fit misses a point that is left out of it by about 15 meV, on average.", "The bands have a gap of 6.67 eV, against a gap of 5.30 eV in r²SCAN with spin–orbit coupling.", "Within 0.3 eV of their top, the valence bands have maxima at the zone-boundary point k = (0, 1, 0.5) (one valley), at the zone-boundary point k = (0, 1, 0.5) (one valley, 0.02 eV lower), at Γ (one valley, 0.07 eV lower), at Γ (one valley, 0.09 eV lower) and further off at other points. Here k is in the reciprocal axes of the conventional cell. Near the conduction band's bottom the fit misses one of HSE06's own levels by 52 meV. Valleys with a barrier of under 15 meV between them count as one.", "The highest power factor is sought among the dopings of 10¹⁷ to 10²¹ per cm³ that give the coefficient the carriers' own sign, and leave the Fermi level within 0.5 eV of the gap. At 600 and 900 K it is still rising at one of those limits."]}, "run_times": {"this_property": ["r²SCAN+SOC single point with band energies, 4 runs (32 atoms, 3×3×3 k-mesh): from 16 s (bands at 6 k-points) to 58 s (bands at 56 k-points) on 16 vCPUs (AMD EPYC), summing to 2.1 min.", "Gaussian-process model of a hybrid's correction to the bands, 4 runs: 1 to 2 s each on 4 vCPUs (AMD EPYC), summing to 7 s.", "HSE06+SOC single point with band energies, 7 runs (32 atoms, 3×3×3 k-mesh, bands at 6 k-points, light settings): 3.5 to 4.8 min each on 16 vCPUs (AMD EPYC), summing to 30 min.", "BoltzTraP2, band interpolation and Boltzmann transport (32 atoms, 25 bands, 49 irreducible k-points): 7 s on 4 vCPUs (AMD EPYC).", "BoltzTraP2, band interpolation and search for valleys (32 atoms, 25 bands, 49 irreducible k-points): 3 s on 4 vCPUs (AMD EPYC).", "Together these used 8.6 vCPU-hours."]}}